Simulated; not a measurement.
{"formula": "FeCo2Al4", "space_group": "I4/mmm", "property": "relaxed structure and formation energy", "method": {"name": "r²SCAN", "program": "dft", "known_error": "On magnetic metals in our tests, it missed measured formation enthalpies by 0.08 eV per atom and volumes by 2% on average. Its competing phases and elements may have used one too. Put on one zero, their energies agreed within 0.13 meV per atom in nine of ten, but about one magnetic run in fifty ended in another state."}, "notes": ["A learned potential took the relaxation's first steps, and DFT finished it. No distortion of lower symmetry was looked for, except any that an order of spins or orbitals brings, so the crystal may be unstable against one.", "The hull is built from a list of measured and predicted phases of these elements, in the same method. Most of those were relaxed by a learned potential and then loosely by DFT, which in a few left the potential's cell as it was.", "In our tests the cohesive energies of 22 transition metals missed by 0.4 eV per atom on average, and a compound carries its elements' errors in proportion.", "The states at the Fermi level are averaged over about 0.1 eV.", "The formation energy is relative to ferromagnetic bcc Fe, ferromagnetic fcc Co (lower in r²SCAN than its usual form) and fcc Al.", "Our list of phases has no other structure of this formula, so none was compared.", "r²SCAN puts the magnetic metals Cr, Fe and Co too low in energy beside many of their compounds, so one that has been made can seem unstable, most of all where that element is among its competing phases. In our tests, the formation energies of CoSb, Co₂P, Zr₂Co, HfCo₂, FeGe, FeSi and Cr₃Si lay about 0.1 to 0.2 eV per atom above measured ones, but those of Pt's alloys with Cr or Fe (CrPt₃, FePt, FePt₃ and Fe₃Pt) lay about as far below.", "r²SCAN can give a metal moments that are too large, or that the real one lacks, and can choose the wrong order."], "values": {"formation_energy_eV_per_atom": -0.325, "energy_above_hull_meV_per_atom": 90, "cohesive_energy_eV_per_atom": 4.39, "band_gap_eV": 0.0, "states_at_fermi_level_per_eV_per_atom": 0.22, "unenhanced_sommerfeld_coefficient_mJ_per_K2_per_mol_of_atoms": 0.51, "density_g_per_cm3": 5.12, "volume_Å3_per_atom": 13.05, "magnetic_order": "ferrimagnetic", "kind_of_order_is_decided_in_this_method": true, "net_moment_μB_per_formula_unit": 0.22, "dimensions_of_bonding": 3, "is_polar": false, "nearest_neighbours_Å": {"Co–Al": 2.46, "Fe–Al": 2.46}, "neighbours": {"Fe": "8 Al at 2.46 Å and 4 Co at 2.82 Å [distorted cuboctahedron]", "Co": "8 Al at 2.46 Å, 2 Fe at 2.82 Å and 2 Co at 2.87 Å [distorted cuboctahedron]", "Al": "2 Fe at 2.46 Å, 4 Co at 2.46 Å and 6 Al (4 at 2.82 and 2 at 2.87 Å)"}, "lowest_mixture_of_other_formulas": [{"formula": "CoAl", "space_group": "Pm-3m", "share_of_atoms": 0.571, "formation_energy_eV_per_atom": -0.537, "structure_is_from": "the Materials Project"}, {"formula": "FeAl2", "space_group": "I4/mmm", "share_of_atoms": 0.429, "formation_energy_eV_per_atom": -0.251, "structure_is_by_analogy": true}], "energy_above_that_mixture_meV_per_atom": 90}, "structure": {"cell": {"a": 5.644, "c": 5.737}, "sites": [["Fe", "2a", 0, 0, 0], ["Co", "4c", 0, 0.5, 0], ["Al", "8f", 0.25, 0.25, 0.25]], "relaxed_in": "r²SCAN", "before_relaxation": {"source": "a calculated one from the Alexandria database", "space_group": "I4/mmm", "cell": {"a": 5.663, "c": 5.715}, "sites": [["Fe", "2a", 0, 0, 0], ["Co", "4c", 0, 0.5, 0], ["Al", "8f", 0.25, 0.25, 0.25]]}}, "notes_on_the_results": {"notes": ["Its electrons could fill whole bands, but these overlap the next by at least 1.40 eV."]}, "run_times": {"relaxation_and_ground_state": ["The learned potential PET-OMat, first guess at the structure, which DFT may not use (7 atoms): 8 s on 4 vCPUs (Intel Xeon).", "r²SCAN single point, 3 runs (7 atoms, spin-polarised): from 42 s (5×5×5 k-mesh) to 2.4 min (8×8×8 k-mesh, light settings) on 4 vCPUs (AMD EPYC), summing to 5.1 min.", "r²SCAN relaxation (7 atoms, 8×8×8 k-mesh, spin-polarised, 5 steps): 5 s on 16 vCPUs (AMD EPYC).", "r²SCAN relaxation (7 atoms, 8×8×8 k-mesh, 5 steps): 10 s on 4 vCPUs (AMD EPYC).", "r²SCAN single point, 11 runs: from 8 s (7 atoms, 8×8×8 k-mesh, light settings) to 27 s (14 atoms, 256 k-points, spin-polarised, light settings) on 4 vCPUs (AMD EPYC), summing to 2.7 min.", "r²SCAN single point, 3 runs (14 atoms, 256 k-points, spin-polarised, light settings): 10 to 13 s each on 16 vCPUs (AMD EPYC), summing to 34 s.", "r²SCAN relaxation, 2 runs (14 atoms, 240 k-points, spin-polarised, 5 steps): 72 to 73 s each on 16 vCPUs (AMD EPYC).", "r²SCAN single point with band energies (7 atoms, 10×10×10 k-mesh, bands at 212 k-points, spin-polarised): 12 s on 16 vCPUs (AMD EPYC).", "Together these used 85 vCPU-minutes."]}}